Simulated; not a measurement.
{"formula": "ZnAl10O16", "space_group": "R3m", "property": "lattice thermal conductivity", "of": {"temperature_K": 300}, "method": {"name": "the phonons' Boltzmann equation with three-phonon, four-phonon and isotope scattering, and wave-like tunnelling between branches, on forces from r²SCAN", "program": "The DFT code, phono3py 4.13 and FourPhonon 1.3, with our own scripts for the force constants", "known_error": "In our test of r²SCAN near 300 K on 44 crystals that are bonded in three dimensions, it lay typically 13% above single crystals' measured values and 50% above polycrystals', and one in ten was off by a factor of 2."}, "notes": ["The crystal is taken as perfectly ordered, and any mixing of its elements on one kind of site, as in a solid solution, would usually lower the conductivity, and greatly if their masses differ widely.", "The conductivity is a mean over directions, for the perfect lattice as it is at 0 K, whether or not that survives to this temperature.", "The force constants were fitted to the forces in 52 randomly displaced supercells, with Born charges found by perturbation theory with r²SCAN.", "The strongest bonds set the cubic forces' share, which says little of a loosely held atom.", "The carriers' medians are weighted by the heat that each mode carries, and that of the free path needn't be the product of the other two. These medians follow whichever modes still carry the heat, so more scattering can raise them.", "Branches are counted from the lowest at each wavevector.", "The phonons' mesh has 225 wavevectors, and a listed mode's share of the heat is that of all its equivalent wavevectors together. The modes nearest Γ also stand for the longer waves that the mesh misses, so their shares, and those of the lowest frequencies, depend on the mesh.", "Tunnelling between branches is in the conductivity, and is left out of the shares of the heat and of the medians.", "The grains' walls are taken to scatter every phonon. The values by axis within one grain have the bulk crystal's tunnelling.", "But for a few atoms, the crystal's cell is nearly 2 copies of a smaller one.", "The smaller cell's bands and phonon branches are folded into this one's zone, so a gap may be direct, or a state or mode lie at Γ, only by that folding.", "An element's sites are numbered in the order in which the structure lists them.", "Wavevectors q are in the reciprocal axes of the conventional cell.", "The remaining notes are on the crystal's structure and ground state.", "The gap in r²SCAN is typically 20 to 30% too narrow, by our tests."], "structure": {"cell": {"a": 5.656, "c": 27.116}, "sites": [["Zn", "3a", 0, 0, 0.0002], ["Al", "3a", 0, 0, 0.1185], ["Al", "3a", 0, 0, 0.3118], ["Al", "3a", 0, 0, 0.5001], ["Al", "3a", 0, 0, 0.6213], ["Al", "9b", 0.1615, 0.8385, 0.8895], ["Al", "9b", 0.1686, 0.8314, 0.3968], ["O", "3a", 0, 0, 0.1874], ["O", "3a", 0, 0, 0.4344], ["O", "3a", 0, 0, 0.6878], ["O", "3a", 0, 0, 0.9273], ["O", "9b", 0.1542, 0.8458, 0.2676], ["O", "9b", 0.165, 0.835, 0.7629], ["O", "9b", 0.166, 0.834, 0.5237], ["O", "9b", 0.1875, 0.8125, 0.0217]], "relaxed_in": "r²SCAN", "starting_structure": "a calculated one from the Materials Project"}, "values": {"conductivity_W_per_m_K": 22, "conductivity_by_axis_W_per_m_K": {"a": 22, "b": 22, "c": 22}, "isotopically_pure_conductivity_W_per_m_K": 23, "conductivity_in_100_nm_grains_W_per_m_K": 11, "conductivity_by_axis_within_one_100_nm_grain_W_per_m_K": {"a": 13, "b": 13, "c": 8.0}, "frequency_below_which_heat_is_carried_in_100_nm_grains_cm-1": {"50%": 135, "90%": 299}, "percent_of_heat_by_the_lowest_three_branches_in_100_nm_grains": 62, "lattice_thermal_diffusivity_mm2_per_s": 7.6, "isochoric_heat_capacity_MJ_per_m3_K": 2.88, "heat_carriers": {"median_free_path_nm": 110, "median_speed_km_per_s": 5.1, "median_lifetime_ps": 21, "percent_of_heat_capacity_that_carries_half_the_heat": 0.71}, "frequency_below_which_heat_is_carried_cm-1": {"50%": 97, "90%": 226}, "percent_of_heat_by_frequency_cm-1": {"0 to 50": 13, "50 to 100": 37, "100 to 150": 32, "150 to 200": 6, "200 to 250": 3, "250 to 300": 4, "over 300": 5}, "percent_of_heat_by_branch": {"1": 28, "2": 30, "3": 20, "4": 5, "5": 4, "6": 1, "7 to 81": 11}, "modes_that_carry_the_most_heat": [{"branch": 3, "at": "q = (0, 0, 1/3)", "equivalent_wavevectors": 2, "frequency_cm-1": 40, "speed_km_per_s": 9.8, "lifetime_ps": 180, "percent_of_heat": 5.7}, {"branch": 1, "at": "q = (1/5, 0, 1/3)", "equivalent_wavevectors": 6, "frequency_cm-1": 76, "speed_km_per_s": 5.9, "lifetime_ps": 34, "percent_of_heat": 5.0}, {"branch": 1, "at": "q = (1/5, 0, 2/3)", "equivalent_wavevectors": 6, "frequency_cm-1": 93, "speed_km_per_s": 5.6, "lifetime_ps": 40, "percent_of_heat": 4.2}, {"branch": 3, "at": "q = (1/5, 0, 0)", "equivalent_wavevectors": 6, "frequency_cm-1": 135, "speed_km_per_s": 8.5, "lifetime_ps": 12, "percent_of_heat": 4.0}, {"branch": 2, "at": "q = (1/5, 0, 0)", "equivalent_wavevectors": 6, "frequency_cm-1": 80, "speed_km_per_s": 5.7, "lifetime_ps": 25, "percent_of_heat": 3.9}, {"branch": 2, "at": "q = (1/5, 0, 1/3)", "equivalent_wavevectors": 6, "frequency_cm-1": 88, "speed_km_per_s": 5.7, "lifetime_ps": 27, "percent_of_heat": 3.8}, {"branch": 1, "at": "q = (1/5, 0, 0)", "equivalent_wavevectors": 6, "frequency_cm-1": 65, "speed_km_per_s": 5.0, "lifetime_ps": 31, "percent_of_heat": 3.8}, {"branch": 1, "at": "q = (0, 1/5, 1/3)", "equivalent_wavevectors": 6, "frequency_cm-1": 68, "speed_km_per_s": 4.9, "lifetime_ps": 30, "percent_of_heat": 3.1}], "heat_capacity_weighted_anharmonic_linewidth_percent_of_frequency": 0.78, "cubic_forces_at_classical_thermal_displacements_percent_of_harmonic": 11, "four_phonon_percent_of_heat_carrying_phonons_scattering": 2, "tunnelling_percent_of_conductivity": 6}, "ground_state": {"method": "r²SCAN", "program": "dft", "energy_above_hull_meV_per_atom": 29, "magnetic_order": "none"}, "notes_on_the_results": {"notes": ["The conductivity would be 2% higher without four-phonon scattering, and unchanged in the relaxation-time approximation.", "Our own correction for the longest sound waves, which phono3py's mesh samples poorly, gives 3% of the conductivity.", "Tunnelling isn't calculated again for the mean values without four-phonon scattering, with one isotope of each element and in grains, but is held at 1.4 W/(m K).", "By the fitted force constants, the lowest optical mode at Γ is 138 cm⁻¹, moving the atoms mostly perpendicular to c, with 46% of its kinetic energy on Al (23% on Al5 and 12% on Al6), 40% on O (15% on O7) and 14% on Zn; and the lowest mode of the waves that double the cell, at q = (0, 0, 3/2), is 75 cm⁻¹, moving the atoms mostly perpendicular to c, with 42% of its kinetic energy on Al (15% on Al6 and 10% on Al5), 40% on O (11% on O8) and 18% on Zn.", "A separate calculation of its harmonic spectrum, by frozen waves, found no imaginary mode at its own wavevectors."]}, "run_times": {"this_property": ["Drawing of randomly displaced supercells: 3 s on 4 vCPUs (Intel Xeon).", "r²SCAN single point, 56 runs: from 9 s (81 atoms, 2×2×2 k-mesh) to 54 s (135 atoms, 2×2×2 k-mesh) on 16 vCPUs, summing to 15 min.", "r²SCAN DFPT permittivity and Born charges with their ground state (27 atoms, 32 k-points, further k-points of its own for the field's response): 16 s on 16 vCPUs (AMD EPYC).", "phono3py and FourPhonon, phonon Boltzmann transport with three-phonon scattering and randomly sampled four-phonon processes, after a fit of force constants to given forces (27 atoms, 225 three-phonon q-points): 5.6 min on 16 vCPUs (Intel Xeon).", "Together these used 5.6 vCPU-hours."]}}